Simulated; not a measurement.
{"formula": "C4H11NO2S", "space_group": "Pmn2_1", "property": "Bader charges", "method": {"name": "r²SCAN+rVV10, with Bader's analysis of the density", "program": "our DFT code", "known_error": "In our tests on over 100 crystals, our DFT code's and VASP's mean charges of an element differed by 0.01 e in the median, and by about 0.3 e at most, in perchlorates, where our DFT code's match a calculation with all the electrons."}, "notes": ["Sites are numbered by element in the order of the structure's list, and are given only where an element's atoms differ by 0.05 e or more.", "A Bader charge is not an oxidation state: in a salt it's usually smaller, and in an alloy it also counts how the atoms share the space.", "Our own script averages the atoms' charges, and gives any maximum of the density on a bond between two like atoms of a non-metal or metalloid to those atoms.", "The remaining notes are on the crystal's structure and ground state.", "In a crystal of molecules, the gap in r²SCAN+rVV10 was typically 35 to 45% narrower than by G₀W₀ in our tests."], "structure": {"cell": {"a": 7.871, "b": 6.507, "c": 6.191}, "sites": [["C", "2a", 0, 0.1884, 0], ["C", "2a", 0, 0.2164, 0.245], ["C", "4b", 0.159, 0.1244, 0.3463], ["H", "2a", 0, 0.0237, 0.966], ["H", "4b", 0.1133, 0.2559, 0.9275], ["H", "4b", 0.11, 0.4979, 0.6252], ["H", "4b", 0.1565, 0.9589, 0.3169], ["H", "4b", 0.1627, 0.1486, 0.5205], ["H", "4b", 0.2253, 0.8127, 0.7755], ["O", "4b", 0.1574, 0.5748, 0.2078], ["N", "2a", 0, 0.539, 0.5495], ["S", "2a", 0, 0.4922, 0.2922]], "relaxed_in": "r²SCAN+rVV10", "starting_structure": "a measured one from the Crystallography Open Database"}, "values": {"mean_charges_e": {"C": -0.04, "H": 0.12, "O": -1.4, "N": -1.46, "S": 3.11}, "charges_of_unlike_sites_e": {"H1": 0.03, "H2": 0.04, "H3": 0.49, "H4": 0.05, "H5": 0.03, "H6": 0.03}, "mean_basin_volumes_Å3": {"C": 8.7, "H": 5.8, "O": 17.5, "N": 17.4, "S": 5.5}}, "ground_state": {"method": "r²SCAN+rVV10", "program": "our DFT code", "energy_above_hull_meV_per_atom": 117, "magnetic_order": "none"}, "notes_on_the_results": {"notes": ["The remaining notes are on the crystal's structure and ground state.", "Its volume ends 6% smaller and its cell's c ends 6% shorter than in the measured structure from which it began. The calculation leaves out thermal and zero-point expansion."]}, "run_times": {"this_property": ["Our DFT code, r²SCAN+rVV10 single point with Bader charges (38 atoms, 120 k-points): 17 s on 16 vCPUs (AMD EPYC)."]}}